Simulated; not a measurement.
{"formula": "Be(H2PO2)2", "space_group": "P4_12_12", "property": "point defect", "of": {"defect": "Mg on Be's site"}, "method": {"name": "r²SCAN+rVV10 supercell at one k-point, searched from several starting structures in PBEsol, corrected for its size, and set against HSE06's band edges", "program": "VASP 6.6.1, with our DFT code for the band edges and the permittivity, and pydefect 0.10.1 for the correction"}, "notes": ["Charges from +2 to −2 were calculated, in a supercell of 176 atoms whose images lie 10.0 Å apart. There, at one mean-value k-point, away from Γ, VASP relaxed 19 defect structures with PBEsol, and then, with r²SCAN+rVV10, the best at each charge that the defect held. A relaxation stops, often at its first step in the second functional, once it is predicted to gain under 4 meV more in the first or 8 meV in the second, and that gain is counted. One that runs out of steps may have up to 50 meV left. The size correction (after Kumagai and Oba) uses a static permittivity of 3.9 to 4.2 by axis.", "An electron that might trap itself beside it wasn't sought. This Mg has its usual valence at a charge of 0, so at −2 the last electrons may be trapped on the host's atoms beside it. Only the nearest neighbours are listed, so longer bonds may be left out.", "The remaining notes are on the crystal's structure and ground state.", "The gap in r²SCAN+rVV10 is typically 20 to 30% too narrow, by our tests."], "caution": "Some of these results are doubtful; see the notes after them.", "values": {"stable_charges": null, "transition_levels": null, "formation_energy_with_fermi_level_at_valence_band_top_eV": null, "formation_energy_with_fermi_level_in_mid_gap_eV": null}, "structure": {"cell": {"a": 4.998, "c": 19.024}, "sites": [["Be", "4a", 0.01, 0.01, 0], ["H", "8b", 0.0075, 0.1623, 0.1851], ["H", "8b", 0.018, 0.4378, 0.3543], ["P", "8b", 0.0036, 0.4411, 0.1752], ["O", "8b", 0.0565, 0.2197, 0.9362], ["O", "8b", 0.0617, 0.7113, 0.9715]], "relaxed_in": "r²SCAN+rVV10", "starting_structure": "a measured one from the Crystallography Open Database"}, "ground_state": {"method": "r²SCAN+rVV10", "program": "our DFT code", "energy_above_hull_meV_per_atom": 32, "magnetic_order": "none"}, "notes_on_the_results": {"notes": ["The band edges are HSE06's, by our DFT code, 7.5 eV apart. Aligned by the mean electrostatic potential, HSE06's valence-band top lies 0.71 eV below r²SCAN+rVV10's, and its conduction-band bottom 0.39 eV above r²SCAN+rVV10's, whose gap is 6.42 eV with the supercell's settings. Unless it is said below, a deep level stays put while those edges move, so its depth changes by that edge's shift.", "The defect's levels aren't settled, since at a charge of +1 a run didn't finish or didn't settle.", "The study goes on without counting those runs of the defect, so none of the numbers below is settled. As the Fermi level rises through the gap, the defect's charge goes from +1 to 0, then −2. (+1/0) lies 1.53 eV above the valence-band top and 5.99 eV below the conduction-band bottom: its hole traps itself on and around one P (one with 2 H and 2 O neighbours). That comes from the closed shell's own orbital, counted from the band edge, which avoids the self-interaction that spreads such a carrier. This level moves with that edge, so HSE06's shift is no part of its depth. In our tests a carrier that spreads this far over its neighbours came out 0.2 to 0.3 eV too deep in a cell of the usual size. This study doesn't try the perfect crystal, which may trap a hole as deeply by itself. (0/−2) lies 6.53 eV above the valence-band top and 0.99 eV below the conduction-band bottom. It takes more than one electron at once (negative U), and there the charge −1 lies 0.39 eV higher.", "At a charge of 0, it has 4 O at 1.91 Å, where Be had 4 O at 1.61 Å. At a charge of −2, it has 4 O at 1.94 to 2.01 Å and 1 H at 1.97 Å, where Be had 4 O at 1.61 Å, and lies 0.3 Å off the site, and one H atom has moved 2.3 Å off its site. At a charge of +1 the defect has the trapped hole. 31% of its orbital is on one P, with 49% in all on three O and 10% on one H nearby. The P's 2 bonds to H, of 1.40 Å, lengthen by between 0.02 and 0.66 Å, and its 2 bonds to O, of 1.51 Å, shorten by 0.01 Å. At one O, the angle between its two bonds opens from 143° to 162°. A bond forms between one H and one O, which close from 2.55 to 1.02 Å.", "Formation energy, not settled: 1.12 eV with the Fermi level in mid-gap (−0.41 eV at the valence-band top and −0.85 eV at the conduction-band bottom), with chemical potentials, counted from the elements at 0 K, of −4.39 eV for Mg and −3.28 eV for Be, in equilibrium with solid PH₃ from our own calculations, solid BeP₂O₆ from the Materials Project, solid Be₃(PO₄)₂·2H₂O from the Materials Project, solid P₁₅H (structure by analogy) and solid MgH₂P₂O₇ (structure by analogy). By these energies the crystal can't form from H₂ and O₂ at 1000 K and 1 bar (−0.71 eV for H and −1.10 eV for O), so, of the growths that its competing phases allow, the one that needs the least of those gases is taken, whether or not it is the best. Where the energy is below zero, the defect would form until it had moved the Fermi level. These energies put the crystal 32 meV per atom above its competing phases of other formulas, so it is taken as level with them, which narrows the chemical potentials' range or fixes them.", "At a charge of +1 the defect can capture an electron from the conduction-band bottom, which frees 5.99 eV. Its luminescence isn't settled, since its levels aren't, so these numbers are only for information. The atoms then rearrange, by 5.3 amu^½ Å in mass-weighted distance, and give 3.00 eV to phonons, so the emission peaks at 2.99 eV. Of that relaxation, 0.17 eV is the correction for the cell's size, mostly for the ions' polarisation beyond it. The motion and its forces are only those within the cell. An atom moves by 1.5 Å or more, so that distance is too long if a like site lies nearer. By the forces that set off that motion, the phonons' mean energy is 111 meV, and so the Huang–Rhys factor is 27. That makes the band 1.36 eV wide at half its height in the cold, and 1.38 eV at 300 K. The two states' parabolas cross 0.74 eV up, which is the classical barrier to capture without light. Any error in HSE06's gap passes into these energies.", "At a charge of +1 at least one starting structure didn't settle, or rearranged the whole cell, and is left out.", "The remaining notes are on the crystal's structure and ground state.", "Its volume ends 6% smaller than in the measured structure from which it began. The calculation leaves out thermal and zero-point expansion."], "on_the_method": {"known_error": "This sort of defect wasn't checked systematically, but donors' levels deeper than 0.1 eV were 0.4 eV from measured ones on average, and anion vacancies' 0.6 eV; formation energies were 0.5 eV off for Schottky and Frenkel pairs, nearly all in halides, and a like calculation of neutral oxygen vacancies was 0.8 eV off."}}, "run_times": {"this_property": ["Our DFT code, r²SCAN single point (44 atoms, 32 k-points): 18 s on 4 vCPUs (AMD EPYC).", "Our DFT code, r²SCAN single point (44 atoms, 98 k-points): 16 s on 16 vCPUs (AMD EPYC).", "Our DFT code, r²SCAN single point with band energies (44 atoms, 32 k-points, bands at 26 k-points): 21 s on 16 vCPUs (AMD EPYC).", "Our DFT code, r²SCAN single point with band energies (44 atoms, 32 k-points, bands at 3 k-points): 21 s on 4 vCPUs (AMD EPYC).", "Our DFT code, HSE06 single point (44 atoms, 16 k-points): 65 s on 16 vCPUs (Intel Xeon).", "Our DFT code, r²SCAN single point with band energies (44 atoms, 36 k-points, bands at 4 k-points): 23 s on 4 vCPUs (Intel Xeon).", "Our DFT code, r²SCAN DFPT Γ-point phonons, permittivity and Born charges with their ground state (44 atoms, 32 k-points, further k-points of its own for the field's response): 2.6 min on 16 vCPUs (Intel Xeon).", "pydefect, finite-size charge corrections, 22 runs: 2 to 6 s each on 4 vCPUs, summing to 68 s.", "Its runs, timed or not, include those on the perfect crystal, and any on an element, but not those behind its hull of competing phases."]}}